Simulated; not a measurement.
{"formula": "C6H6BrClKNO3S", "space_group": "P2_1/c", "property": "Bader charges", "method": {"name": "r²SCAN+rVV10, with Bader's analysis of the density", "program": "our DFT code", "known_error": "In our tests on over 100 crystals, our DFT code's and VASP's mean charges of an element differed by 0.01 e in the median, and by about 0.3 e at most, in perchlorates, where our DFT code's match a calculation with all the electrons."}, "notes": ["Sites are numbered by element in the order of the structure's list, and are given only where an element's atoms differ by 0.05 e or more.", "A Bader charge is not an oxidation state: in a salt it's usually smaller, and in an alloy it also counts how the atoms share the space.", "Our own script averages the atoms' charges, and gives any maximum of the density on a bond between two like atoms of a non-metal or metalloid to those atoms.", "The remaining notes are on the crystal's structure and ground state.", "The gap in r²SCAN+rVV10 is typically 20 to 30% too narrow, by our tests."], "values": {"mean_charges_e": {"K": 0.89, "C": -0.02, "O": -1.35, "N": -1.29, "H": 0.26, "S": 3.16, "Br": 0.06, "Cl": -0.25}, "charges_of_unlike_sites_e": {"C1": -0.19, "C2": 0.01, "C3": -0.01, "C4": 0.02, "C5": 0.01, "C6": 0.03, "O1": -1.24, "O2": -1.39, "O3": -1.41, "H1": 0.6, "H2": 0.61, "H3": 0.1, "H4": 0.1, "H5": 0.09, "H6": 0.09}, "mean_basin_volumes_Å3": {"K": 19.2, "C": 10.5, "O": 18.1, "N": 15.8, "H": 4.9, "S": 5.6, "Br": 33.2, "Cl": 29.4}}, "structure": {"cell": {"a": 15.489, "b": 9.92, "c": 6.65, "beta": 99.96}, "sites": [["K", "4e", 0.0591, 0.1147, 0.3779], ["C", "4e", 0.266, 0.0569, 0.8823], ["C", "4e", 0.3067, 0.1819, 0.8936], ["C", "4e", 0.3065, 0.5566, 0.3174], ["C", "4e", 0.3896, 0.1944, 0.8419], ["C", "4e", 0.3889, 0.5448, 0.264], ["C", "4e", 0.4298, 0.0807, 0.779], ["O", "4e", 0.0511, 0.7021, 0.8617], ["O", "4e", 0.099, 0.0047, 0.7673], ["O", "4e", 0.1441, 0.1667, 0.047], ["N", "4e", 0.1617, 0.5897, 0.5932], ["H", "4e", 0.0782, 0.6645, 0.7521], ["H", "4e", 0.0971, 0.7416, 0.4381], ["H", "4e", 0.2743, 0.2694, 0.9427], ["H", "4e", 0.2747, 0.6542, 0.3124], ["H", "4e", 0.4221, 0.2086, 0.3504], ["H", "4e", 0.4219, 0.6324, 0.2168], ["S", "4e", 0.1609, 0.0392, 0.951], ["Br", "4e", 0.2452, 0.5649, 0.8394], ["Cl", "4e", 0.4651, 0.5938, 0.7767]], "relaxed_in": "r²SCAN+rVV10", "starting_structure": "a measured one from the Crystallography Open Database"}, "ground_state": {"method": "r²SCAN+rVV10", "program": "our DFT code", "energy_above_hull_meV_per_atom": 347, "magnetic_order": "none"}, "run_times": {"this_property": ["Our DFT code, r²SCAN+rVV10 single point with Bader charges (80 atoms, 40 k-points): 57 s on 16 vCPUs (AMD EPYC)."]}}